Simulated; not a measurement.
{"step": "Rh(C2H4)2(Cp)* → Rh(C2H4)2* + (Cp)*", "covered_by": "CO*, 13 in the cell, or 7.3 a nm²", "abbreviations": {"Cp": "cyclopentadienyl, C5H5"}, "face": "Rh(211)", "about": "Part of a network of reactions for the thermal atomic layer deposition of Rh on itself. The slab was cut from the crystal at rev-vdW-DF2's lattice (a = 3.811 Å), and is 8.4 Å thick, with its lowest 50% of atoms held. It has (111) terraces three atoms wide, between (100) steps. In rev-vdW-DF2's tests of this slab with Cl, CO and an adatom, a finer k-mesh than the energies' moved an energy of adsorption by up to 0.02 eV (1.3%), a wider cell (where the site was the same) by 0.006 eV (0.4%), and more held layers by 0.03 eV (1.7%), where the percentages are of those energies' mean size. The clean slab has no moment in rev-vdW-DF2, but r²SCAN+rVV10 has a magnetic state that is 2 meV an atom lower, which isn't used.", "method": "Plane-wave PAW DFT in our DFT code. rev-vdW-DF2 made the structures and vibrations, from starts that learned potentials proposed, and r²SCAN+rVV10, optB88-vdW and RPBE are single points on those structures. optB88-vdW is close kin to rev-vdW-DF2, so their agreement shows little. RPBE has no dispersion, so it binds large fragments too weakly, to the slab and to each other. A star marks what is adsorbed. Energies are electronic, with no zero-point energy unless they say so. PET-MAD ran with D3 dispersion. The slab is Rh120, with its lowest 60 atoms held, in a cell of 1.78 nm² by 25 Å, with a dipole correction. Its k-mesh is 2×2 shifted for structures and 2×2 shifted for energies, which are extrapolated from a Gaussian smearing of 0.2 eV. Each energy had a search for lower electronic states. rev-vdW-DF2's also tested for a magnet, and the other methods have spin only where it found one. In a bond or a structure the slab's atoms are marked (s) and the layer's (l), and z is from the slab's highest atom under the layer alone. Atoms count as bonded within 1.22 times the sum of their covalent radii plus 0.1 Å, and hollows of different stacking aren't told apart. Wavenumbers are with the slab held still, so by the reduced mass the stretch of a bond to one of its atoms is too low, by up to about half where that atom is much the lighter. The layer is held still too, so the stretch of a heavy atom's bond to one of its light atoms can be several times too low. The layer's copies are spectators, and whatever the equation names is added to them. Every structure has that same count, which stay whole on the slab but are arranged anew, and its energy is taken against the layer alone, as its own search arranged it, which needn't be the lowest way. What is added can squeeze the spectators into the rest of a small cell, which can cost more than on a wide face at this coverage. Only a metal atom that is added, bare or in a complex, may bond to spectators, and not if one of its ligands is their like. Any other bond to one counts as another species, and so as another step. Whether such a layer would form, or last at a process's temperature, isn't tested here. Each reactant and product is at its lowest found, in a cell of its own with the whole layer. But Rh(C2H4)2(Cp)* was sought by landing the free molecule, so a lower form may lie behind a barrier. A path may pass through such a form, and the values still count from the given one.", "the_layer_alone_in_rev-vdW-DF2": {"copies_by_their_bonds": {"C to 2 Rh": 9, "C to 3 Rh": 4}}, "search": "The learned potential PET-MAD began 32 scans, tried tops in 64 further arrangements of the spectators, and refined the lowest. DFT tried 4 of its lowest paths, and a lower one may exist. Moves between sites, of the spectators too, are taken to be faster than the step.", "known_errors": ["Against 15 barriers of small molecules on Ru, Rh, Ir and NiAl, derived from measurements (three are those of functionals that match molecular beams, one of them RPBE), the mean absolute error was 0.41 eV (46% of the mean size) in rev-vdW-DF2, 0.50 (55%) in r²SCAN+rVV10, 0.35 (39%) in optB88-vdW and 0.16 (18%) in RPBE. On average rev-vdW-DF2 put the 7 from the gas 0.56 eV (77%) too low, the 5 splittings on the surface 0.29 eV (31%) too low and the 3 recombinations 0.28 eV (22%) too high. In rev-vdW-DF2, 29 differences between them of over 0.2 eV (0.87 on average) were 58% off, and 86% had the right sign. So rev-vdW-DF2 missed our pass mark (0.2 eV and 25%, with differences under 50% off and 85% right in sign). RPBE met it. Trends between faces are barely tested. No measured case had a halogen, a precursor or a large ligand, or was on Mo or a silicide.", "In all 26 whole reactions that were checked against tabulated enthalpies (of metal halides, carbonyls and RuO₄), all four methods put the way from the gaseous precursor to the film too far uphill, by a mean 1.6 to 1.9 eV a molecule (47% to 57% of the mean size). Their spread doesn't show this error, and how it's shared among the steps is unknown.", "That check is of clean faces. Among spectators only two values were checked, water's binding among O on Ru and CO's barrier to burning among O on Rh (with 0.44 of a layer, against the measured 0.5), and the mean absolute error was 0.18 eV (20% of the mean size) in rev-vdW-DF2, 0.33 (37%) in r²SCAN+rVV10, 0.18 (21%) in optB88-vdW and 0.27 (30%) in RPBE. These are too few for a pass.", "A lower arrangement may exist. A fragment that is no step's reactant has seldom had such a start.", "Of 161 random states and tops on covered faces, a search twice as long from another seed found one lower by over 0.1 eV for 29 (18%), by 1.12 eV at most, and only a higher one for 25. It found one for 1 of the 2 that had none.", "In 14 random cases with no spin in the narrower cells, VASP's r²SCAN+rVV10 gave the saddles' heights over their two ends within 0.008 eV of this program's on average (1.0% of their mean size), and 0.04 eV at worst."], "outcome": "On the lowest proposed path DFT couldn't converge this step's saddle, so the barrier is only an estimate, which may be too high or too low. The top is no stationary point: DFT relaxed it with its reacting coordinates held where PET-MAD's path was highest, and with springs on any other bond within the adsorbate that was about to part. ", "entrance": "PET-MAD pressed the molecule through the layer onto the slab and lifted it off in several ways, and DFT relaxed only the highest point of the lowest one or two, with the height of its centre held and springs that keep its bonds from stretching far, which can raise it. A point whose layer then moved by over 0.8 Å is passed over, so the easiest way in may be lower. It lay 5.5 Å from the slab, and at -0.56 eV against the free molecule in rev-vdW-DF2. So no clear barrier over the gas was seen, but the potential may hide one further in. The layer moved by up to 0.3 Å in that relaxation, so a point further in may lie higher.", "in_rev-vdW-DF2": {"apart": {"Rh(C2H4)2(Cp)*": "Rh to 5 Rh; C to 1 Rh (×5)"}, "at_the_top": {"bonds_to_the_slab_Å": {"Rh1–Rh(s)": [2.65, 2.73, 2.78, 2.85, 2.88], "C8–Rh(s)": [2.15], "C14–Rh(s)": [2.53], "C16–Rh(s)": [2.14], "C18–Rh(s)": [2.17], "C20–Rh(s)": [2.21], "C22–Rh(s)": [2.23]}, "own_bonds_Å": {"Rh1–C2": 2.25, "Rh1–C5": 2.2, "C2–C5": 1.39, "Rh1–C11": 2.12, "C8–C11": 1.49, "Rh1–C14": 2.34, "C14–C16": 1.47, "C16–C18": 1.48, "C18–C20": 1.46, "C14–C22": 1.46, "C20–C22": 1.42}, "bader_charge_e": 0.22, "bader_charges_e": {"Rh1": 0.27, "C2": -0.1, "C5": -0.09, "C8": -0.14, "C11": -0.09, "C14": -0.1, "C16": -0.1, "C18": -0.09, "C20": -0.1, "C22": -0.07}, "work_function_eV": {"the_layer_alone": 6.81, "with_it": 5.96}, "wavenumbers_cm-1": "32 82 97 113 119 132 154 170 185 215 235 286 290 305 336 361 363 372 456 539 554 578 604 626 715 752 789 795 813 840 884 894 912 923 929 938 955 961 971 1008 1030 1043 1062 1074 1162 1203 1221 1245 1262 1279 1305 1344 1367 1371 1412 1498 2631 2887 2912 2983 3020 3034 3060 3087 3113 3115 3119 3150 3153", "to_the_nearest_spectators_Å": ["H19–O(l) 2.00", "H4–O(l) 2.26", "H21–O(l) 2.29"]}}, "notes": ["On the clean face's lowest proposed path DFT found no saddle, as it only falls towards the products, so there is no top to compare.", "Where a top lies below the reactants or the products, the barrier is only the rise to the higher of those.", "In RPBE the reactant lies above the free molecule at this structure, so barriers and rates from that state mean little there."], "doubts": ["Some of these results are doubtful; see the notes after them."], "notes_on_the_results": {"doubts": ["Rh(C2H4)2(Cp)* has a ring that lies on the surface, and holds its Rh by only one carbon, so it's well on the way to splitting.", "In rev-vdW-DF2 3 of 7 starts of Rh(C2H4)2(Cp)* didn't stay as they were. The lowest of those became Rh(C2H4)(Cp)* + C2H4*, 0.79 eV below the given state, which may be short-lived.", "Rh(C2H4)2(Cp)* on the clean face has a ring that lies on the slab, and holds its Rh by only one carbon, so it's well on the way to splitting.", "In rev-vdW-DF2 3 of 4 starts of Rh(C2H4)2(Cp)* on the clean face didn't stay as they were. The lowest of those became Rh(C2H4)* + (Cp)* + C2H4*, 1.59 eV below the given state, which may be short-lived."]}, "run_times": ["a search for a fragment's layers with the learned potential PET-MAD (192 atoms): 8,826 s on 16 vCPUs (AMD EPYC).", "anneals by molecular dynamics, and relaxations with a learned potential, and not DFT (146 atoms): 90 s on one shared H100.", "relaxations with a learned potential, and not DFT (146 atoms): 2 s on one shared H100.", "rev-vdW-DF2 relaxation of a slab in our DFT code, 4 runs (146 atoms): 480 to 1,630 s each on 16 vCPUs (AMD EPYC, Intel Xeon).", "rev-vdW-DF2 single point on a slab in our DFT code, with a search for lower electronic states, 3 runs (146 to 169 atoms): 99 to 730 s each on 16 vCPUs (AMD EPYC, Intel Xeon).", "a search for a fragment's poses with the learned potential PET-MAD (143 atoms): 2,230 s on 16 vCPUs (AMD EPYC).", "a search for a step's saddles with the learned potential PET-MAD, 2 runs (143 to 169 atoms): 1,843 to 4,112 s each on 16 vCPUs (AMD EPYC).", "a search for a fragment's poses among spectators with the learned potential PET-MAD (169 atoms): 2,204 s on 16 vCPUs (Intel Xeon).", "rev-vdW-DF2 search for a saddle and its ends in our DFT code, with the learned potential PET-MAD choosing the steps (169 atoms): 4,639 s on 16 vCPUs (AMD EPYC).", "r²SCAN+rVV10 single point on a slab in our DFT code, with a search for lower electronic states, 2 runs (146 to 169 atoms): 263 to 346 s each on 16 vCPUs (AMD EPYC).", "optB88-vdW single point on a slab in our DFT code, with a search for lower electronic states, 2 runs (146 to 169 atoms): 145 to 268 s each on 16 vCPUs (Intel Xeon).", "RPBE single point on a slab in our DFT code, with a search for lower electronic states, 2 runs (146 to 169 atoms): 132 to 286 s each on 16 vCPUs (AMD EPYC, Intel Xeon).", "rev-vdW-DF2 force constants of an adsorbate by finite differences in our DFT code, 4 runs (169 atoms): 1,702 to 6,642 s each on 16 vCPUs (AMD EPYC, Intel Xeon)."]}